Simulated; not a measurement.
{"property": "adsorption energy", "adsorbate": "Hf(OEt)4", "adsorbate_name": "tetraethoxohafnium", "adsorbate_formula": "C8H20HfO4", "surface": "Mo(110), with half a layer of O in threefold hollows (2×1)", "series": ["Adsorption of compounds of Hf on Mo(110), with half a layer of O in threefold hollows (2×1), changing the ligands", "Adsorption of Hf(OEt)4 on metals with adsorbed O, changing the metal, with its usual cover of O", "Adsorption of Hf(OEt)4 on the metals, nitrides and oxides that meet in selective deposition, changing the surface"], "definition": "The energy of the slab with one adsorbate, less those of the relaxed clean slab and the free adsorbate, so that a negative one means binding. It has no zero-point, thermal or spin–orbit term.", "method": "Plane-wave PAW DFT, with a dipole correction and Gaussian smearing of 0.2 eV, extrapolated to none. r²SCAN+rVV10 relaxed the slabs at a cutoff of 570 eV with a shifted 2×2 mesh, and their energies are single points with a shifted 3×3 mesh. rev-vdW-DF2 and vdW-DF2 each relaxed the lowest structure and its references again, with no search of its own (so a looser form may be lower in it) and with the slab scaled to its own lattice, at 510 eV (570 for vdW-DF2). The free adsorbate is in a box, at Γ with 0.01 eV of smearing, relaxed from a conformer that the learned potential OrbMol chose. The DFT code's cutoffs are the middle of a smooth edge, and its single points have its search for lower electronic states. The slab's runs have no spin.", "slab": "The slab was cut from the bulk crystal, with 4 atomic layers. The lowest 2 are held at the bulk's places. Its pattern was then repeated in a wider cell. Its cell has 104 Mo and 13 O, and one adsorbate on one side, which is 0.55 per nm².", "search": "The learned potential PET-MAD with D3 and another learned potential proposed poses from 240 starts and 48 further moves. DFT took a few steps in 10 trials, and went on to relax 5. The search was for the whole molecule, and didn't look for its reactions, whose products may lie much lower. Starts were put in contact, so a barrier may lie between the gas and a structure here.", "known_errors": "This sort of face wasn't checked against measurements. On others r²SCAN+rVV10 mostly bound small adsorbates too strongly, with mean errors of 23% for atoms, radicals and CO on bare metals, 31% for other molecules there and 41% on bare conducting compounds. Against the RPA on its own structures, on Cu, Ru, Mo and TiN, r²SCAN+rVV10 bound molecules more strongly by 0.42 eV on average (44%, in 38 cases), and atoms and radicals by 0.45 eV (12%, in 17). rev-vdW-DF2 did so by 21% and 13%. In 70 random cases, two searches that were at least as thorough as this one differed by over 0.05 eV in five (by up to 1.2 eV, or about 50%), and in a sixth only one of them found a minimum with the molecule whole. So a lower structure is missed in a few per cent or more. In 25 cases, 1.3 to 2 times the area moved the energy by 0.02 eV on average (1%), and 0.19 at most. On ten metallic faces two more held layers moved CO's and O's energies by 0.06 eV on average (2%), and by 0.13 at most.", "notes": ["The pattern of O is borrowed from W(110).", "The energies count from a single molecule, but its vapour can be largely dimers or larger clusters, from which it would bind less strongly."], "adsorption_energy_eV": {"r²SCAN+rVV10": -3.18, "rev-vdW-DF2": -2.68, "vdW-DF2": -2.35}, "agreement": "The 3 functionals agree on the sign. They span 0.83 eV, or 26% of r²SCAN+rVV10's value.", "log10_of_the_desorption_rate_per_s": {"about": "Only an estimate, which takes the binding energy for the barrier. Its prefactor of 1e16 per second is assumed, and could be off by two or three powers of ten. Each 0.1 eV of error in the energy is about another, and r²SCAN+rVV10 mostly binds too strongly, so the true rate is probably higher, and may lie outside the range. A reaction may come first.", "150 °C": {"r²SCAN+rVV10": -22, "range_over_the_functionals": [-22, -12]}, "300 °C": {"r²SCAN+rVV10": -12, "range_over_the_functionals": [-12, -5]}}, "in_r²SCAN+rVV10": {"geometry": {"about": "A bond here is a distance within 0.4 Å of the sum of two covalent radii, or 0.3 Å with H.", "binding": "Its Hf is bonded to 2 O of the surface; 2 of its O are each bonded to 1 Mo of the surface.", "bonds_to_the_surface": {"adsorbate Hf (which had bonds to 4 O) to surface O (which had bonds to 3 Mo)": {"ang": [2.21, 2.22], "bond_index_ICOBI": [0.35, 0.37]}, "adsorbate O (which had bonds to 1 C and 1 Hf) to surface Mo (which had 1 O among its neighbours)": {"ang": [2.18, 2.34], "bond_index_ICOBI": [0.37, 0.28]}}, "height_of_its_lowest_O_over_the_outermost_O_ang": 0.99, "its_most_changed_bonds_free_and_adsorbed_ang": {"Hf–O": [[1.915, 2.198], [1.922, 2.143], [1.918, 1.908], [1.922, 1.923]], "C–O": [[1.398, 1.462], [1.398, 1.439], [1.397, 1.407], [1.397, 1.403]]}, "largest_move_in_the_slab_but_for_H_ang": {"Mo": 0.27}, "shortest_distance_to_its_periodic_images_ang": 6.54}, "parts_of_the_energy_eV": {"straining_the_slab": 0.78, "straining_the_adsorbate": 1.67, "joining_the_two_in_those_shapes": -5.63}, "rVV10's_term_within_the_whole_eV": -1.2, "bader_charges_e": {"net_on_the_adsorbate's_atoms": 0.14, "at_its_closest_bonds_before_and_after": {"adsorbate Hf (which had bonds to 4 O)": [2.65, 2.67], "surface O (which had bonds to 3 Mo)": [-1.09, -1.21], "adsorbate O (which had bonds to 1 C and 1 Hf)": [-1.27, -1.21], "surface Mo (which had 1 O among its neighbours)": [0.38, 0.55]}}, "dipole_of_the_free_adsorbate_debye": 0.96, "work_function_clean_and_covered_eV": [5.18, 4.4], "d_band_centre_of_the_clean_site_from_the_fermi_level_eV": {"Mo": -0.36}, "other_relaxed_structures": [{"binding": "Its Hf is bonded to 2 O of the surface; 2 of its O are each bonded to 2 Mo of the surface.", "closest_bonds": ["adsorbate Hf (which had bonds to 4 O) to surface O (which had bonds to 3 Mo), 2.16 Å", "adsorbate Hf (which had bonds to 4 O) to surface O (which had bonds to 3 Mo), 2.26 Å"], "energy_from_the_same_zero_eV": -3.17}, {"binding": "Its Hf is bonded to 2 O of the surface; 1 of its O is bonded to 1 Mo of the surface; 1 of its O is bonded to 2 Mo of the surface.", "closest_bonds": ["adsorbate Hf (which had bonds to 4 O) to surface O (which had bonds to 3 Mo), 2.21 Å", "adsorbate Hf (which had bonds to 4 O) to surface O (which had bonds to 3 Mo), 2.23 Å"], "energy_from_the_same_zero_eV": -3.17}, {"binding": "Its Hf is bonded to 2 Mo and 1 O of the surface; 1 of its O is bonded to 1 Mo of the surface; 1 of its O is bonded to 2 Mo of the surface.", "closest_bonds": ["adsorbate Hf (which had bonds to 4 O) to surface Mo (which had 1 O among its neighbours), 2.92 Å", "adsorbate Hf (which had bonds to 4 O) to surface O (which had bonds to 3 Mo), 2.33 Å"], "energy_from_the_same_zero_eV": -2.8}], "structure": {"about": "In Å, from the slab's nearest atom, with z along the outward normal.", "cell_ang": [[13.704, 0.0, 0.0], [-5.41, 13.261, 0.0], [0.0, 0.0, 32.0]], "adsorbate": ["Hf -1.66 -1.51 2.71", "C 1.09 1.25 3.53", "C -0.34 1.29 3.03", "O -0.58 0.23 2.09", "H 1.25 2.05 4.26", "H 1.29 0.29 4.01", "H 1.80 1.39 2.72", "H -1.04 1.16 3.86", "H -0.56 2.25 2.55", "C -4.32 -4.04 3.61", "C -2.90 -4.14 3.10", "O -2.71 -3.28 1.93", "H -5.03 -4.40 2.87", "H -4.56 -3.00 3.85", "H -4.43 -4.63 4.52", "H -2.64 -5.16 2.83", "H -2.19 -3.82 3.87", "C 0.86 -4.39 3.61", "C 0.94 -2.92 3.97", "O -0.31 -2.29 3.83", "H 0.17 -4.93 4.27", "H 0.50 -4.51 2.58", "H 1.85 -4.86 3.67", "H 1.67 -2.42 3.33", "H 1.27 -2.81 5.01", "C -4.26 1.22 4.05", "C -3.67 0.04 4.81", "O -2.85 -0.74 3.98", "H -3.46 1.86 3.66", "H -4.86 0.86 3.22", "H -4.89 1.82 4.71", "H -3.07 0.39 5.66", "H -4.47 -0.59 5.21"], "nearest_atoms_of_the_slab": ["Mo 0.00 0.00 0.00", "O -0.35 -1.93 0.98", "O -2.81 -0.76 0.96", "O -3.90 -5.85 0.98", "Mo -3.58 -4.10 -0.08", "O -5.33 0.32 0.93", "O -6.42 -4.77 0.94", "O 0.80 3.42 0.94", "O 2.23 -2.76 0.92", "O 3.32 2.36 0.93", "Mo -1.91 -2.20 -0.31", "O -1.37 -6.82 0.93", "Mo -0.86 2.97 -0.19", "O -1.73 4.42 0.94", "Mo 1.66 1.93 -0.18", "Mo 0.61 -3.23 -0.24", "Mo -2.49 0.94 -0.26", "Mo -1.02 -5.25 -0.30", "Mo 1.48 -6.24 -0.25", "Mo -4.46 -1.14 -0.20", "Mo -6.06 -3.16 -0.25", "Mo -5.52 -6.23 -0.19", "Mo -5.02 1.94 -0.24", "Mo -3.03 -7.26 -0.18", "O 1.16 -7.83 0.94", "Mo 4.18 0.88 -0.18", "O -7.86 1.34 0.94", "Mo 3.12 -4.21 -0.19"]}}, "as_the_other_functionals_relaxed_it": {"rev-vdW-DF2": {"lattice_longer_by_percent": 0.1, "bond_from_its_Hf_to_O_ang": 2.21}, "vdW-DF2": {"lattice_longer_by_percent": 2.7, "bond_from_its_Hf_to_O_ang": 2.25}}, "orbital_levels_from_the_vacuum_eV": {"about": "An empty level within 1.2 eV of the vacuum is left out.", "r²SCAN+rVV10": {"free_adsorbate": {"highest_filled": -6.16}}}, "runs_below": "They are those on the slab with its adsorbate, and any that ran out of memory. The references' had like inputs, and are left out with their warnings. The first steps were stopped after six on purpose, which the DFT code can call a failure.", "run_times": ["relaxations with a learned potential, and not DFT (150 atoms): 70 s on one shared H100.", "search for poses with the learned potential PET-MAD-S 1.6.0 and D3 (150 atoms): 3,330 s on 16 vCPUs (AMD EPYC).", "r²SCAN+rVV10 first steps from several poses in the DFT code, 3 runs (150 atoms): 1,204 to 2,159 s each on 16 vCPUs (AMD EPYC, Intel Xeon).", "r²SCAN+rVV10 relaxation, 5 runs (150 atoms): 956 to 1,841 s each on 16 vCPUs (AMD EPYC, Intel Xeon).", "r²SCAN+rVV10 single point, 6 runs (150 atoms): 355 to 947 s each on 32 vCPUs (AMD EPYC).", "rev-vdW-DF2 relaxation (150 atoms): 1,259 s on 16 vCPUs (AMD EPYC).", "rev-vdW-DF2 single point (150 atoms): 161 s on 32 vCPUs (AMD EPYC).", "vdW-DF2 relaxation (150 atoms): 1,785 s on 16 vCPUs (AMD EPYC).", "vdW-DF2 single point (150 atoms): 202 s on 32 vCPUs (AMD EPYC)."]}